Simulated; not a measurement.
{"formula": "NaAlSiO4", "space_group": "P2_13", "property": "electronic permittivity and Born charges", "method": {"name": "HSE06 perturbation theory, with the ions held, on the structure from r²SCAN", "program": "dft", "known_error": "In our tests of HSE06 on 19 crystals without moments, the electronic permittivity was typically 2% from the measured one, and at worst 35% too low."}, "notes": ["The indices and the reflectance, at normal incidence, hold well below the gap and above the vibrations, and the polarisability is by Clausius and Mossotti's relation.", "Tensors have x along a and y in the plane of a and b, and a Born tensor is that of the atom at its site's listed position, with a row for each direction of the field. An element's sites are numbered in the structure's order.", "The structure's stability wasn't tested in HSE06.", "The remaining notes are on the crystal's structure and ground state.", "A real form can lie above another if it is made at high pressure or temperature. DFT can also misrank two forms, as r²SCAN puts rutile above anatase, and hcp Co above bcc.", "The gap in r²SCAN is typically 20 to 30% too narrow, by our tests."], "caution": "The crystal's structure or ground state is in some doubt; see the notes after the results.", "structure": {"cell": {"a": 7.335}, "sites": [["Na", "4a", 0.2732, 0.2732, 0.2732], ["Al", "4a", 0.7843, 0.7843, 0.7843], ["Si", "4a", 0.5226, 0.5226, 0.5226], ["O", "4a", 0.6486, 0.6486, 0.6486], ["O", "12b", 0.0277, 0.372, 0.8343]], "relaxed_in": "r²SCAN", "starting_structure": "a calculated one from the Materials Project"}, "values": {"electronic_permittivity": 2.18, "refractive_index": 1.48, "principal_refractive_indices": [1.476, 1.476, 1.476], "birefringence": 0.0, "reflectance_below_the_gap": 0.037, "electronic_polarisability_Å3_per_formula_unit": 6.64, "electronic_permittivity_tensor": [[2.18, 0, 0], [0, 2.18, 0], [0, 0, 2.18]], "born_charges_e": [{"site": "Na", "mean": 1.08, "tensor": [[1.08, -0.01, 0], [0, 1.08, -0.01], [-0.01, 0, 1.08]]}, {"site": "Al", "mean": 2.7, "tensor": [[2.7, -0.11, 0.1], [0.1, 2.7, -0.11], [-0.11, 0.1, 2.7]]}, {"site": "Si", "mean": 3.01, "tensor": [[3.01, -0.02, 0.22], [0.22, 3.01, -0.02], [-0.02, 0.22, 3.01]]}, {"site": "O1", "mean": -1.72, "tensor": [[-1.72, -0.54, -0.6], [-0.6, -1.72, -0.54], [-0.54, -0.6, -1.72]]}, {"site": "O2", "mean": -1.69, "tensor": [[-1.62, 0.27, 0.45], [0.27, -1.52, -0.57], [0.42, -0.49, -1.92]]}]}, "measured": ["Measured on NaAlSiO4 (nephelite, P63): refractive index 1.537 (at 589 nm, single value).", "Measured on NaAlSiO4 (nepheline, P63): refractive index 1.537 (at 589 nm).", "Measured on NaAlSiO4 (nepheline, P63): size of the birefringence 0.005 (single crystal, at 589 nm).", "Measured on NaAlSiO4 (carnegieite): size of the birefringence 0.005 (at 589 nm)."], "ground_state": {"method": "r²SCAN", "program": "dft", "energy_above_hull_meV_per_atom": 18, "magnetic_order": "none"}, "notes_on_the_results": {"notes": ["The remaining notes are on the crystal's structure and ground state.", "The crystal lies 18 meV per atom above another structure of this formula, a measured one (COD 2100988) in space group Pca2_1."]}, "run_times": {"this_property": ["HSE06 single point (28 atoms, 2×2×2 k-mesh): 17 s on 16 vCPUs (Intel Xeon).", "HSE06 DFPT permittivity and Born charges with their ground state (28 atoms, 2×2×2 k-mesh, further k-points of its own for the field's response): 58 s on 16 vCPUs (Intel Xeon).", "Together these used 20 vCPU-minutes."]}}